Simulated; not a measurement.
{"material": "amorphous Fe₇₀B₁₈Mo₁₂", "nominal_atomic_percent": {"B": 18.0, "Fe": 70.0, "Mo": 12.0}, "how_its_cells_were_made": "The learned potential PET-OMat-S 1.0 cooled 4 melts of about 100 atoms (starting temperature 2700 to 2900 K) at 74 to 80 K/ps, with its pressure corrected to DFT's, to 45% of their starting temperature, and then to 300 K in a few ps. VASP, in r²SCAN at one k-point, with collinear spin from a ferromagnetic start, then relaxed each glass's atoms and volume at 0 K. So fast a quench leaves more disorder than a real glass has, and the composition may really crystallise or unmix.", "cell": "Number 1 of 4. One cell's values scatter about the glass's.", "atoms_in_the_cell": {"B": 18, "Fe": 70, "Mo": 12}, "structure": {"method": "A learned potential's quench, relaxed in r²SCAN by VASP.", "cubic_cell_side_angstrom": 10.365, "positions_angstrom": {"B": [[0.53, 7.07, 8.19], [8.3, 5.7, 9.34], [1.52, 6.6, 9.57], [8.38, 0.02, 7.53], [0.03, 3.33, 1.52], [7.11, 9.36, 2.72], [2.68, 2.53, 9.65], [5.37, 4.68, 5.71], [7.89, 7.53, 9.27], [1.57, 7.61, 0.67], [4.44, 0.61, 0.85], [4.07, 0.9, 6.85], [4.91, 4.8, 9.83], [7.37, 7.38, 6.07], [4.62, 7.67, 4.18], [2.65, 2.44, 3.95], [10.27, 1.88, 5.33], [1.81, 5.95, 4.42]], "Fe": [[6.98, 8.73, 7.52], [3.62, 0.74, 4.68], [5.89, 8.03, 9.74], [8.93, 4.89, 0.83], [10.22, 7.18, 2.06], [1.94, 1.6, 5.92], [0.19, 1.07, 1.59], [3.51, 9.05, 1.12], [8.65, 3.1, 2.67], [10.21, 0.64, 9.3], [6.68, 3.49, 4.2], [2.19, 2.96, 1.57], [4.24, 7.83, 7.82], [5.16, 5.49, 3.68], [2.87, 7.45, 5.61], [8.42, 1.99, 8.45], [5.83, 1.42, 5.18], [8.47, 4.3, 7.46], [9.85, 7.07, 10.02], [1.35, 3.7, 5.24], [8.28, 1.61, 6.12], [4.44, 2.4, 8.45], [7.13, 9.96, 4.77], [5.14, 9.64, 3.34], [0.03, 2.75, 7.27], [3.32, 5.23, 5.67], [9.04, 6.76, 4.76], [2.46, 6.25, 7.77], [0.65, 2.4, 3.47], [4.46, 4.72, 7.72], [2.25, 3.64, 7.56], [2.3, 0.7, 0.17], [6.45, 3.8, 1.62], [9.52, 8.83, 8.36], [2.19, 1.17, 8.18], [2.87, 4.5, 9.66], [7.71, 5.56, 2.94], [7.7, 9.87, 9.56], [0.77, 7.76, 4.21], [4.39, 2.63, 0.57], [8.82, 1.05, 3.85], [2.66, 6.9, 2.62], [2.6, 9.67, 6.67], [4.12, 4.95, 1.49], [6.37, 5.92, 0.5], [6.81, 7.67, 4.05], [5.94, 9.63, 0.98], [2.9, 0.83, 2.46], [0.69, 2.8, 9.9], [4.48, 2.86, 3.07], [5.28, 6.74, 5.94], [0.71, 8.25, 6.54], [0.08, 0.29, 6.87], [9.25, 9.1, 3.18], [4.07, 3.02, 5.61], [8.65, 2.42, 0.43], [8.28, 0.26, 1.42], [2.97, 9.0, 3.86], [8.94, 8.99, 5.79], [6.32, 0.8, 7.56], [6.47, 3.26, 6.77], [6.31, 1.38, 10.19], [5.28, 7.45, 2.08], [1.34, 9.23, 2.15], [2.73, 4.44, 3.39], [0.79, 10.33, 4.38], [8.86, 6.75, 7.43], [10.07, 9.22, 0.53], [7.29, 5.4, 5.53], [9.06, 3.72, 5.04]], "Mo": [[6.31, 1.36, 2.48], [7.85, 7.8, 1.28], [6.44, 6.13, 8.11], [4.43, 10.06, 8.95], [0.51, 5.69, 6.23], [3.71, 6.89, 10.19], [1.29, 5.3, 1.01], [6.76, 3.73, 9.37], [1.75, 8.88, 9.07], [5.0, 9.31, 5.91], [0.13, 4.92, 8.79], [0.1, 5.02, 3.26]]}}, "density": {"method": "The volume that VASP's r²SCAN gave after the learned potential's quench.", "known_error": "Against 31 measured amorphous metals it was 3% high on average, and its root-mean-square error in a change was 9%.", "g_per_cm3": 7.84}}